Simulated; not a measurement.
{"formula": "Tl3WO3F3", "space_group": "R3", "property": "refractive index and optical absorption", "method": {"name": "r²SCAN with spin–orbit coupling, by independent particles, with the shift that would give HSE06's gap without the coupling, and without excitons, local fields or phonons", "program": "dft", "known_error": "In our tests it missed 15 measured gaps of compounds of Tl, Pb or Bi by 0.4 eV on average, mostly too low, and eight refractive indices were 4% too high."}, "notes": ["Each transition is smeared by 0.1 eV, which limits how well an onset is placed.", "In our tests on five halides of Tl or Pb, HSE06's gap with the coupling was 0.4 to 1.0 eV narrower than the measured one.", "The remaining notes are on the crystal's structure and ground state.", "In a wide-gap oxide of Ti, V, Nb, Ta, Mo or W, the gap in r²SCAN is typically 0 to 15% below the measured edge of absorption, by our tests.", "With spin–orbit coupling a gap in r²SCAN is usually too narrow, so it needn't be nearer the real one than the gap without."], "structure": {"cell": {"a": 6.49, "c": 15.187}, "sites": [["Tl", "3a", 0, 0, 0], ["Tl", "3a", 0, 0, 0.2377], ["Tl", "3a", 0, 0, 0.4944], ["W", "3a", 0, 0, 0.7472], ["O", "9b", 0.0606, 0.4585, 0.4649], ["F", "9b", 0.1313, 0.7104, 0.3172]], "relaxed_in": "r²SCAN", "starting_structure": "a calculated one from the Open Quantum Materials Database"}, "values": {"refractive_index_at_long_wavelengths": 2.04, "electronic_permittivity": 4.18, "refractive_index_at_589_nm": 2.11, "refractive_index_at_589_nm_by_polarisation": {"across c": 2.15, "along c": 2.04}, "birefringence_at_long_wavelengths": 0.098, "birefringence_at_589_nm": 0.11, "abbe_number": 20, "onset_of_direct_absorption_at_1_per_μm_eV": 4.42, "onset_above_band_gap_eV": 0.43, "onset_of_direct_absorption_at_10_per_μm_eV": 4.51, "direct_absorption_at_589_nm_per_μm": 0, "efficiency_of_an_ideal_solar_cell_0.5_μm_thick_by_direct_absorption_percent": 0.0}, "ground_state": {"method": "r²SCAN", "program": "dft", "energy_above_hull_meV_per_atom": 0, "magnetic_order": "none"}, "notes_on_the_results": {"notes": ["Every transition is moved up by 0.75 eV, which without the coupling would make the least direct gap 4.76 eV, as in HSE06. The coupling narrows r²SCAN's least direct gap by 0.34 eV, to 3.67 eV, which the shift makes 4.42 eV. It narrows r²SCAN's band gap by 0.31 eV, and the same change turns the 4.30 eV in HSE06 into 3.99 eV.", "Up to 11 eV, the mean ε₂, smoothed by 0.1 eV, has peaks of 5.5 at 6.1 eV and 3.9 at 9.1 eV.", "Without the coupling, by the same functional and shift, absorption would reach 1 per μm at 4.76 eV, which is 0.46 eV above its band gap of 4.30 eV; the index at 589 nm would be 2.09; the Abbe number would be 22.3; a film's efficiency would be 0.0%."]}, "run_times": {"this_property": ["r²SCAN single point, 2 runs (10 atoms): 4 s (4×4×4 k-mesh) and 8 s (6×6×6 k-mesh) on 4 vCPUs (AMD EPYC).", "HSE06 single point with band energies (10 atoms, 3×3×3 k-mesh, bands at 7 k-points): 22 s on 16 vCPUs (Intel Xeon).", "r²SCAN+SOC single point with band energies (10 atoms, 4×4×4 k-mesh, with a search for the band edges over many further k-points): 20 s on 16 vCPUs (Intel Xeon).", "r²SCAN+SOC single point with independent-particle optics (10 atoms, 5×5×5 k-mesh, 15×15×15 k-mesh for the optics, 176 bands): 8.1 min on 16 vCPUs (Intel Xeon).", "r²SCAN single point with independent-particle optics (10 atoms, 5×5×5 k-mesh, 15×15×15 k-mesh for the optics, 88 bands): 95 s on 16 vCPUs (Intel Xeon).", "r²SCAN single point with independent-particle optics (10 atoms, 98 k-points, 88 bands, k·p interpolation between the k-points): 24 s on 4 vCPUs (AMD EPYC).", "Together these used 2.8 vCPU-hours."]}}